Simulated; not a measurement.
{"film": "amorphous InGaZnO₄ (cooled at 270 K/ps)", "defect": "one added H", "method": "Plane-wave PAW DFT in VASP 6.6.1, with the potentials In_d, Ga_d_GW, Zn, O and H, at 450 eV, in a periodic amorphous cell of about 72 metal atoms, made self-consistent at the one k-point (¼, ¼, ¼). Each run begins with a rough one in PBEsol, which in a charged cell gives a BRMIX warning, as it starts from neutral atoms. Every run is a single point at a structure that r²SCAN relaxed in our DFT code, in a cell that a learned potential had quenched. A defect's structure is a minimum from a search about one site. It needn't be the lowest there, nor its charge the stable one. The cell has one defect for about 100 O, and a uniform background cancels any charge. Its O are matched to the perfect film's by the least movement, which also names any vacant site, and a distance from the defect is from the nearest of that site and its H. r²SCAN and LAK are meta-GGAs, and HSE06 is a screened hybrid. A quadrupole coupling, as NMR sees it, is C_Q = eQV_zz/h, where V_zz is the largest principal value in size of the electric field gradient at the nucleus, with the atoms at rest and no spin. η is that tensor's asymmetry, from 0 to 1, and near 1 the sign of C_Q means little. Q is 2.85783 for ²H, −25.58 for ¹⁷O, 772 for ¹¹⁵In, 107 for ⁷¹Ga and 122 for ⁶⁷Zn, in mb (Pyykkö, Mol. Phys. 116, 1328, 2018), the last good to 8%. The cores are frozen, so their polarisation is left out. The atoms described are any H, any hydroxyl's O, the nearest metal to any H on metal and, where electrons are trapped, the nearby metal or pair of metals whose spheres gain most s electrons in r²SCAN. Beside an H, those must also match the metals that hold the electrons in our DFT code. If that leaves no O or no metal, the most changed one is added, which is that within 4 Å whose 1s level the defect moves most, up or down. In, Ga and Zn count as bonded to O within 2.65, 2.35 and 2.5 Å, and to H within 2.45, 2.2 and 2.25, and H to O within 1.3.", "film's_making": "The film is modelled by 8 cubic, periodic and stoichiometric cells of 168 atoms, with no surface and no hydrogen of their own. A learned potential cooled each from a melt, at 270 K/ps from 1,900 to 700 K, at no pressure. r²SCAN relaxed the cells to zero pressure, though a cube keeps a shear stress of about 1 GPa, and aged them: it put a vacancy (neutral, and +2) or a proton at each O, or a hydride beside each metal atom, relaxed, undid that and relaxed again, and kept any form that was over 0.04 eV lower with no O–O or metal–metal bond. A wider search can still find lower ones. A sputtered or ALD film isn't made so, and its structure may differ.", "known_errors": "Against PySCF's r²SCAN with all electrons in 11 small molecules, the gradients at In, Ga and Zn were on average 10 to 12% too small with the usual potentials, and 2 to 4% with semicore ones, which free the next s and p shells. With either they were about 4% too small at O, and 3% too large at H. In four cells of amorphous InGaZnO₄, semicore potentials raised In's by 10%, Ga's by 9% and Zn's by 4%. No value here is corrected for that. In five defects' cells with the usual potentials, a cutoff of 600 eV or four k-points moved an element's in r²SCAN by under 1% on average. No larger cell was tried, and no second code has repeated a film.", "lab_check": "Against seven measured couplings of Zn, Ga and O in crystalline oxides and hydroxides, r²SCAN's median miss was 20%, which misses our bar of 15%, LAK's 20% and HSE06's 18%. r²SCAN's were 20 to 26% too small at three Ga, 43% at the one Zn, and up to 17% too large at three O. With semicore potentials, which we tried afterwards, its median miss was 18%. We found none at In or H, or in a film.", "series": "Quadrupole couplings: added H atoms in amorphous InGaZnO₄ (cooled at 270 K/ps)", "cell": {"name": "cell 3, site 167", "atoms_with_no_defect": "In24 Ga24 Zn24 O96", "side_Å": 13.01, "film's_density_g/cm³": 5.75}, "charge": "−1", "hydrogen_is": "H on metal", "atoms_within_4_Å_of_the_defect_or_described_below,_by_their_numbers_in_this_cell,_xyz_in_Å": "H 168: 0.00 0.00 0.00; Ga 34: 1.23 0.56 0.83; Zn 67: -1.68 1.11 -1.16; O 163: -0.36 0.46 2.34; Zn 65: 1.21 0.41 -2.11; O 167: -0.60 -0.02 -2.39; O 150: 2.47 0.24 -0.60; O 103: 1.35 2.48 0.66; O 157: 0.21 -2.76 -0.89; O 123: -2.03 2.16 0.47; In 7: -1.38 -1.92 -1.98; Ga 36: -1.39 -1.07 2.54; O 148: -2.96 -0.47 -0.77; O 158: -1.33 -2.51 1.44; O 125: 2.32 0.03 2.24; O 122: -0.27 2.81 -1.66; Ga 43: 0.43 -3.23 0.91; Zn 53: -2.06 1.64 2.33; O 105: 2.44 -2.74 0.50; In 18: 3.30 -1.60 -1.19; O 77: 2.41 -0.91 -2.97; In 22: -0.82 3.86 0.13; In 6: 1.80 3.32 -1.31; Zn 56: 2.64 -1.95 2.28", "about_this_form": ["This form came from a search for H on metal, which usually isn't the lowest at this charge: in r²SCAN a hydroxyl beside a metal–metal bond is often lower."], "nuclei": [{"nucleus": "²H of atom 168", "is": "an H on metal", "neighbours_(and_how_many_O_each_metal_has)": "Ga at 1.59 Å (4 O); nearest O at 2.41 and 2.46 Å", "C_Q_MHz": {"r²SCAN": 0.067, "LAK": 0.07, "HSE06": 0.068}, "η": {"r²SCAN": 0.05, "LAK": 0.05, "HSE06": 0.04}}, {"nucleus": "¹⁷O of atom 163", "is": "the most changed O within 4 Å", "neighbours_(and_how_many_O_each_metal_has)": "Ga at 1.86 Å (4 O), Zn at 1.95 Å (4 O), Zn at 2.06 Å (4 O), Ga at 2.20 Å (4 O)", "from_the_defect_Å": 2.41, "in_the_perfect_film": "Ga at 1.90 Å (4 O), Ga at 1.90 Å (4 O), Zn at 2.08 Å (4 O), Zn at 2.26 Å (4 O)", "moved_from_there_Å": 0.23, "in_the_perfect_film_in_r²SCAN": {"C_Q_MHz": 4.39, "η": 0.73}, "C_Q_MHz": {"r²SCAN": -3.79, "LAK": -3.7, "HSE06": -3.87}, "η": {"r²SCAN": 0.52, "LAK": 0.5, "HSE06": 0.52}}, {"nucleus": "⁷¹Ga of atom 34", "is": "the nearest metal to an H on metal", "neighbours": "O at 1.86, 1.92, 1.93 and 2.20 Å; H at 1.59 Å; nearest metal Zn at 2.94 Å", "from_the_defect_Å": 1.59, "in_the_perfect_film": "O at 1.79, 1.82, 1.88 and 1.90 Å; nearest metal Zn at 3.07 Å", "moved_from_there_Å": 0.27, "in_the_perfect_film_in_r²SCAN": {"C_Q_MHz": -17.1, "η": 0.94}, "C_Q_MHz": {"r²SCAN": -25.6, "LAK": -25.9, "HSE06": -26.4}, "η": {"r²SCAN": 0.55, "LAK": 0.53, "HSE06": 0.55}}], "other_atoms_within_4_Å": {"columns": "the atom (and its neighbours), its distance from the defect in Å, C_Q in MHz in the perfect film in r²SCAN, the same here in r²SCAN, LAK and HSE06, and η here in r²SCAN", "rows": ["Zn 67 (5 O) 2.32 21.5 23.8 24.4 -24.1 0.96", "Zn 65 (4 O) 2.46 -21.8 -25.8 -26.3 -27.0 0.16", "O 167 (In2Zn2) 2.47 -1.80 -1.98 -1.91 -2.03 0.17", "O 150 (InGaZn) 2.55 5.00 -3.71 -3.46 -3.92 0.93", "O 103 (In2Ga2, was InGa2) 2.90 4.10 3.97 3.66 4.16 0.28", "O 157 (InGa2) 2.90 3.87 4.58 4.34 4.77 0.25", "O 123 (InZn3) 3.00 2.44 2.33 2.22 2.39 0.71", "In 7 (6 O) 3.09 357 362 359 380 0.61", "Ga 36 (4 O) 3.09 19.7 20.8 20.9 21.7 0.74", "O 148 (InGaZn2) 3.09 2.47 2.83 2.61 2.96 0.35", "O 158 (Ga2Zn) 3.18 5.12 5.38 5.07 5.52 0.34", "O 125 (Ga2Zn) 3.23 5.35 5.57 5.29 5.72 0.85", "O 122 (In2GaZn) 3.27 2.26 2.42 2.31 2.52 0.92", "Ga 43 (5 O) 3.39 11.6 -17.1 -17.2 -17.6 0.65", "Zn 53 (4 O) 3.51 32.4 19.1 19.6 19.4 0.38", "O 105 (In2GaZn) 3.70 -1.40 1.66 1.58 1.73 0.72", "In 18 (5 O) 3.85 295 -280 -277 -296 0.83", "O 77 (In3Zn) 3.94 -2.55 -2.20 -2.01 -2.37 0.75", "In 22 (6 O, was 5 O) 3.95 -215 -213 -210 -226 0.76", "In 6 (5 O) 3.99 359 315 311 330 0.59", "Zn 56 (4 O) 4.00 -21.2 -19.2 -19.5 -20.1 0.64"]}, "run_times": ["r²SCAN ground state, with core levels and field gradients, in VASP, 2 runs (168 to 169 atoms): 477 to 626 s each on 16 vCPUs (AMD EPYC).", "LAK ground state, with core levels and field gradients, in VASP (169 atoms): 1,188 s on 16 vCPUs (Intel Xeon).", "HSE06 ground state, with core levels and field gradients, in VASP (169 atoms): 2,233 s on 16 vCPUs (AMD EPYC)."]}